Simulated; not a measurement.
{"material": "amorphous C₇₅H₂₅ at 2.711 g/cm³", "family": "covalent amorphous films", "design": {"base": "C", "second": "H", "second_percent": 25, "third": null, "third_percent": 0, "fourth": null, "fourth_percent": 0, "packing": 93}, "nominal_atomic_percent": {"C": 75.0, "H": 25.0}, "method": "One cell of this glass, which learned potentials quenched from the melt and DFT then relaxed. One cell's values scatter about the glass's. Springs hindered gas molecules from forming while it was hot, and where there is Si they also hinder any O from bonding to C or H. The density is an input. So fast a quench leaves far more dangling bonds than a real film has, and the composition may really crystallise or unmix. VASP then calculated the cells in r²SCAN+rVV10 at one k-point, without spin. A cell counts as relaxed if no force is over 0.15 eV/Å. A learned potential proposes how the ions follow a strain or a field, and directions in which it slides are pinned. That can leave one cell's modulus a fifth too high. The moduli are Voigt's averages, an upper bound. Neighbours are counted within 0.4 Å of the sum of their covalent radii but not across four-membered rings, and their means are over the atoms other than hydrogen. The mean bond length averages each kind of bond's median, and leaves out bonds to hydrogen. The formation energy is from the elements' crystals and molecules, whose runs had their own cutoff and k-meshes, with no correction. The electrons' responses are plain r²SCAN's. The spectrum is of independent electrons on a finer mesh, with the empty bands raised by HSE06's shift. The index is at 633 nm, from ε∞ in a finite field, with that spectrum's dispersion. A defect's absorption can pull a cell's index below √ε∞.", "check_against_measurements": {"summary": "Against measurements on deposited films, at their measured densities, this method's mean error, and its root-mean-square error in a change, were: Young's modulus 15% high and 31% (9 cases, and 4 with no value); index 31% high and 76% (10 cases, and 7 with no value); dielectric constant κ 4% low and 23% (13 cases, and 1 with no value). Over amorphous materials of all sorts, they were 1% high and 2% for 50 bond lengths, and 1% high and 13% for 53 coordination numbers. The index did no better than predicting no change. No formation energy or thermal conductivity was compared.", "properties": {"Young's modulus": {"bar": "missed, with an error in a change of 31%, against a bar of 22% and 143% for predicting no change", "least_change_taken_as_resolved": "37%"}, "dielectric constant κ": {"bar": "missed, with an error in a change of 23%, against a bar of 15% and 40% for predicting no change", "least_change_taken_as_resolved": "27%"}, "mean bond length": {"bar": "missed, with an error in a change of 2.7% among films, against a bar of 2% and 22% for predicting no change", "least_change_taken_as_resolved": "4%"}, "mean coordination number": {"bar": "missed, with an error in a change of 13% (15% among films), against a bar of 10% and 69% for predicting no change", "least_change_taken_as_resolved": "17%"}}, "failed": {"refractive index": "an error in a change of 76%, against a bar of 3.5% and 18% for predicting no change"}}, "atoms_in_the_cell": {"C": 90, "H": 30}, "density_g_per_cm3": 2.711, "youngs_modulus_gpa": 525.504, "mean_coordination": 3.711, "mean_bond_length_angstrom": 1.513, "formation_energy_ev_per_atom": 0.365, "pressure_gpa": 14.591, "bulk_modulus_gpa": 284.37, "shear_modulus_gpa": 220.428, "failures": [], "structure_from_the_learned_potential": {"cubic_cell_side_angstrom": 8.796, "positions_angstrom": {"C": [[6.044, 5.892, 2.146], [1.108, 0.296, 8.287], [8.416, 6.668, 3.752], [6.823, 3.961, 5.382], [6.205, 4.545, 2.714], [7.013, 6.507, 1.176], [4.328, 4.729, 0.978], [7.251, 0.13, 4.019], [0.245, 4.732, 5.162], [8.294, 8.305, 1.863], [6.675, 4.021, 0.265], [5.13, 2.311, 3.529], [4.756, 1.741, 4.816], [8.769, 5.454, 7.692], [3.854, 5.955, 3.478], [0.526, 7.107, 6.045], [4.56, 4.642, 6.021], [3.139, 2.572, 1.79], [0.789, 8.434, 5.837], [8.084, 7.925, 3.284], [6.317, 4.106, 7.731], [0.683, 2.994, 7.307], [1.51, 3.024, 8.738], [2.534, 6.318, 1.299], [0.571, 7.683, 8.456], [7.016, 8.017, 1.187], [1.901, 2.28, 2.637], [3.675, 6.851, 7.172], [8.774, 0.913, 1.665], [1.58, 4.451, 0.366], [8.789, 6.242, 5.067], [2.717, 3.854, 4.398], [8.055, 3.244, 2.019], [2.402, 0.044, 1.722], [8.33, 2.439, 4.442], [7.94, 3.878, 4.435], [4.225, 7.144, 8.627], [5.178, 3.858, 3.645], [3.947, 4.532, 8.369], [2.099, 4.889, 1.743], [0.458, 7.361, 1.168], [0.117, 2.602, 8.656], [3.794, 4.409, 3.382], [5.605, 1.038, 7.52], [1.8, 7.454, 1.881], [5.36, 1.265, 1.196], [0.132, 4.966, 0.303], [1.049, 0.622, 6.81], [0.839, 2.174, 4.926], [5.766, 8.484, 4.041], [7.274, 3.97, 6.68], [8.778, 4.258, 6.724], [0.938, 1.921, 6.359], [4.002, 2.397, 5.925], [4.898, 0.907, 8.629], [4.957, 4.404, 7.418], [4.343, 1.672, 2.287], [3.705, 0.277, 2.639], [0.933, 6.592, 7.402], [2.613, 4.926, 8.166], [1.469, 4.625, 4.209], [3.753, 8.726, 8.421], [2.487, 0.556, 0.258], [3.993, 6.323, 1.116], [3.766, 8.361, 6.953], [4.991, 8.157, 2.765], [2.684, 2.141, 0.332], [5.764, 4.456, 1.285], [5.16, 0.485, 5.076], [5.748, 8.63, 1.587], [4.764, 6.624, 2.434], [7.672, 4.297, 2.989], [8.796, 1.167, 0.162], [2.345, 6.017, 7.215], [1.35, 0.928, 2.373], [7.381, 1.6, 3.655], [3.361, 3.737, 5.74], [8.092, 3.676, 0.593], [7.956, 1.938, 2.364], [8.626, 5.539, 2.73], [5.879, 6.679, 5.786], [3.655, 6.62, 4.796], [5.552, 4.169, 5.027], [6.269, 7.783, 6.624], [5.189, 0.037, 6.502], [2.084, 2.433, 4.106], [3.368, 4.093, 1.969], [8.493, 6.04, 1.324], [1.177, 4.969, 2.936], [4.474, 6.188, 5.982]], "H": [[6.643, 5.95, 5.624], [6.489, 1.642, 7.372], [1.149, 2.99, 2.32], [5.86, 7.305, 4.673], [0.691, 0.027, 4.843], [2.894, 6.238, 3.113], [1.622, 7.342, 2.951], [2.795, 1.684, 4.417], [3.755, 7.691, 4.672], [2.6, 6.513, 5.003], [7.542, 0.129, 5.058], [3.252, 1.702, 6.287], [3.252, 0.292, 3.622], [3.018, 8.787, 6.309], [7.796, 5.918, 7.566], [6.684, 6.2, 0.187], [2.617, 3.798, 6.518], [2.202, 6.424, 0.286], [3.495, 2.387, 8.455], [5.152, 8.121, 0.867], [8.34, 7.801, 8.126], [7.1, 8.321, 0.155], [5.28, 7.15, 8.453], [6.178, 1.972, 1.143], [1.141, 0.48, 3.342], [7.856, 0.84, 8.536], [2.25, 5.588, 6.228], [4.661, 2.524, 6.773], [7.23, 8.198, 6.349], [6.43, 7.452, 7.637]]}}, "structure_relaxed_by_dft": {"cubic_cell_side_angstrom": 8.796, "positions_angstrom": {"C": [[6.056, 5.905, 2.101], [1.136, 0.352, 8.284], [8.42, 6.777, 3.761], [6.784, 3.99, 5.345], [6.215, 4.562, 2.716], [7.053, 6.552, 1.167], [4.333, 4.723, 1.001], [7.197, 0.209, 3.989], [0.202, 4.792, 5.167], [8.306, 8.384, 1.85], [6.711, 4.041, 0.262], [5.29, 2.238, 3.514], [4.785, 1.657, 4.811], [0.007, 5.487, 7.736], [3.913, 5.933, 3.518], [0.59, 7.099, 6.067], [4.515, 4.482, 6.059], [3.192, 2.583, 1.837], [0.775, 8.461, 5.874], [8.089, 8.029, 3.286], [6.301, 4.138, 7.766], [0.244, 2.95, 7.073], [1.686, 3.163, 8.793], [2.543, 6.348, 1.327], [0.615, 7.724, 8.466], [7.043, 8.065, 1.171], [1.922, 2.305, 2.628], [3.668, 6.696, 7.239], [8.79, 1.003, 1.674], [1.587, 4.503, 0.57], [8.796, 6.313, 5.082], [2.691, 3.84, 4.415], [8.11, 3.34, 2.014], [2.416, 0.084, 1.71], [8.189, 2.52, 4.308], [7.907, 3.972, 4.374], [4.23, 7.089, 8.646], [5.198, 3.814, 3.645], [3.943, 4.384, 8.428], [2.13, 4.954, 1.848], [0.489, 7.428, 1.182], [0.254, 2.722, 8.541], [3.815, 4.382, 3.413], [5.593, 0.95, 7.478], [1.832, 7.503, 1.897], [5.368, 1.262, 1.153], [0.177, 5.014, 0.358], [1.009, 0.644, 6.798], [0.67, 2.147, 4.815], [5.782, 8.382, 4.037], [7.179, 4.226, 6.643], [8.68, 4.358, 6.674], [0.696, 1.945, 6.256], [3.919, 2.262, 5.881], [4.89, 0.867, 8.597], [4.892, 4.247, 7.48], [4.395, 1.667, 2.278], [3.723, 0.292, 2.619], [0.991, 6.575, 7.425], [2.495, 4.614, 8.196], [1.466, 4.677, 4.274], [3.746, 8.673, 8.417], [2.506, 0.583, 0.25], [3.991, 6.297, 1.124], [3.749, 8.238, 6.958], [4.98, 8.151, 2.721], [2.772, 2.172, 0.384], [5.787, 4.495, 1.304], [5.149, 0.399, 5.08], [5.757, 8.636, 1.559], [4.772, 6.617, 2.42], [7.685, 4.409, 2.964], [0.071, 1.278, 0.156], [2.335, 5.862, 7.258], [1.374, 0.969, 2.37], [7.107, 1.696, 3.596], [3.313, 3.626, 5.747], [8.172, 3.74, 0.578], [7.95, 2.037, 2.393], [8.656, 5.646, 2.752], [5.95, 6.398, 6.088], [3.774, 6.56, 4.868], [5.506, 4.073, 5.039], [6.304, 7.679, 6.644], [5.166, 8.714, 6.486], [1.984, 2.493, 4.092], [3.387, 4.108, 2.017], [8.526, 6.114, 1.339], [1.201, 5.057, 3.011], [4.517, 6.043, 6.096]], "H": [[6.52, 6.06, 5.246], [6.475, 1.557, 7.294], [1.193, 3.024, 2.244], [5.966, 7.386, 4.413], [0.604, 0.049, 4.883], [2.939, 6.239, 3.203], [1.679, 7.405, 2.976], [2.611, 1.676, 4.437], [3.893, 7.627, 4.755], [2.71, 6.476, 5.092], [7.49, 0.242, 5.032], [3.136, 1.554, 6.139], [3.279, 0.318, 3.613], [2.994, 8.636, 6.3], [7.839, 5.979, 7.67], [6.75, 6.245, 0.168], [2.548, 3.652, 6.508], [2.186, 6.409, 0.327], [3.611, 2.372, 8.518], [5.197, 8.109, 0.837], [8.386, 7.826, 8.124], [7.122, 8.398, 0.141], [5.284, 7.107, 8.451], [6.183, 1.971, 1.052], [1.164, 0.515, 3.336], [7.903, 1.007, 8.52], [2.237, 5.47, 6.258], [4.512, 2.307, 6.786], [7.229, 8.062, 6.23], [6.537, 7.598, 7.697]]}}, "run_times": ["melt and quenches on learned NEPs in LAMMPS, and an anneal on PET-MAD-S 1.6, 6 runs (120 atoms): 4,500 to 7,175 s each on 4 vCPUs (AMD EPYC, Intel Xeon).", "r²SCAN+rVV10 relaxation in VASP, 5 runs (120 atoms): 324 to 804 s each on 16 vCPUs (AMD EPYC, Intel Xeon).", "a step, with no result, 3 runs: 55 to 69 s each on 16 vCPUs (AMD EPYC).", "r²SCAN+rVV10 elastic constants in VASP, 5 runs (120 atoms): 614 to 943 s each on 16 vCPUs (AMD EPYC).", "HSE06 levels in VASP, 3 runs (120 atoms): 57 to 391 s each on 16 vCPUs (AMD EPYC, Intel Xeon).", "r²SCAN optical spectrum in VASP, 3 runs (120 atoms): 370 to 728 s each on 16 vCPUs (AMD EPYC)."]}